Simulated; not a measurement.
{"formula": "MgTa2Ir3Sb3", "space_group": "Cc", "property": "refractive index and optical absorption", "method": {"name": "r²SCAN by independent particles, moved to HSE06's gap, without excitons, local fields, phonons or spin–orbit coupling", "program": "dft", "known_error": "In our tests on 54 crystals with direct gaps over 1.2 eV, it missed the refractive index measured below the gap by 3% on average, while Abbe numbers were about a quarter too high, and absorption near the edge was often only half the measured."}, "notes": ["If p, d or f levels of Ir and Sb form a band edge, spin–orbit coupling mixes them, which can brighten a weak or forbidden transition, though not one that parity forbids, and can shrink the spread between polarisations.", "The onsets share the error of HSE06's gap. In our tests on nine compounds of Pd, Pt or Ir without moments, none an oxide, fluoride or chloride, HSE06 missed the measured gap by 0.3 eV on average, either way.", "Coordinates of k are in the reciprocal axes of the conventional cell."], "caution": "Some of these results are doubtful; see the notes after them.", "structure": {"cell": {"a": 7.608, "b": 13.17, "c": 7.614, "beta": 109.51}, "sites": [["Mg", "4a", 0, 0.0856, 0], ["Ta", "4a", 0.0027, 0.2517, 0.5052], ["Ta", "4a", 0.0048, 0.4168, 0.0051], ["Ir", "4a", 0.3644, 0.4065, 0.1145], ["Ir", "4a", 0.3721, 0.2402, 0.6373], ["Ir", "4a", 0.3969, 0.0833, 0.1368], ["Sb", "4a", 0.2417, 0.0774, 0.7565], ["Sb", "4a", 0.2508, 0.2468, 0.2578], ["Sb", "4a", 0.2662, 0.4198, 0.7488]], "relaxed_in": "r²SCAN", "starting_structure": "a calculated one from the Open Quantum Materials Database"}, "values": {"refractive_index_at_long_wavelengths": 3.79, "electronic_permittivity": 14.4, "refractive_index_at_589_nm": 4.64, "refractive_index_at_589_nm_by_polarisation": {"along b": 4.61, "at 10° from a": 4.61, "nearly perpendicular to the ab plane": 4.71}, "birefringence_at_long_wavelengths": 0.029, "birefringence_at_589_nm": 0.107, "abbe_number": null, "onset_of_direct_absorption_at_1_per_μm_eV": 1.86, "onset_above_band_gap_eV": 0.33, "onset_of_direct_absorption_at_10_per_μm_eV": 2.32, "direct_absorption_at_589_nm_per_μm": 4.6, "efficiency_of_an_ideal_solar_cell_0.5_μm_thick_by_direct_absorption_percent": 22.1}, "ground_state": {"method": "r²SCAN", "program": "dft", "energy_above_hull_meV_per_atom": 0, "magnetic_order": "none"}, "notes_on_the_results": {"notes": ["Every transition is moved up by 0.45 eV, which makes the least direct gap 1.55 eV, as in HSE06. That is also its band gap, to within 0.02 eV.", "The transition across r²SCAN's least direct gap, at the zone-boundary point k = (0, 1, 0), is weak: its Kane energy 2|p|²/m is 0.07 eV, as a mean over polarisations. The first transition at that point whose mean Kane energy is 1 eV or more lies 1.70 eV higher.", "Direct absorption that is under 1 per μm, but can still matter in a thick piece, begins at the least direct gap of 1.55 eV.", "Some polarisation reaches 1 per μm at 1.77 eV, and at 1.92 eV all of them do, a spread of 0.16 eV. The first polarisation lies at 3° from c and the last nearly perpendicular to the bc plane, 85° apart.", "Up to 9 eV, the mean ε₂, smoothed by 0.1 eV, has a peak of 22 at 3.4 eV.", "Light of 589 nm lies above the direct gap, so the index there is the real part of a complex one, which we haven't tested and which can change fast with the wavelength. The mean index rises by 0.5009 from 656 to 486 nm, for an Abbe number of 7.3, which doesn't count, since the crystal absorbs at or near those wavelengths.", "Sunlight (AM1.5G) offers 27.9 mA/cm² above the band gap of 1.53 eV, of which a film 500 nm thick on a mirror, with no reflection at its front, absorbs 19.6. With only the radiative loss of a perfect absorber with that gap, a film's efficiency would be 22.1%.", "Spin–orbit coupling, which is left out, narrows the band gap by 0.12 eV, but hardly changes the least direct one.", "The remaining notes are on the crystal's structure and ground state.", "Without spin–orbit coupling, a narrow gap in r²SCAN of a compound of Sb, Te, Hg or Tl can be too wide as well as too narrow."]}, "run_times": {"this_property": ["HSE06 single point with band energies (18 atoms, 36 k-points, bands at 4 k-points): 60 s on 16 vCPUs (AMD EPYC).", "r²SCAN single point with independent-particle optics (18 atoms, 60 k-points, 252 bands, k·p interpolation between the k-points): 3.9 min on 4 vCPUs (AMD EPYC).", "r²SCAN single point with independent-particle optics (18 atoms, 60 k-points, 1 k-point for the optics, 76 empty bands): 96 s on 4 vCPUs (AMD EPYC).", "Together these used 38 vCPU-minutes."]}}